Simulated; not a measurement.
{"material": "amorphous Zr₆₆Ni₃₄", "nominal_atomic_percent": {"Ni": 34.0, "Zr": 66.0}, "how_its_cells_were_made": "The learned potential PET-MAD-S 1.6 cooled 6 melts of about 100 atoms (starting temperature 1800 to 2000 K) at 14 to 16 K/ps, with its pressure corrected to DFT's, to 45% of their starting temperature, and then to 300 K in a few ps. VASP, in r²SCAN at one k-point, without spin, then relaxed each glass's atoms and volume at 0 K. So fast a quench leaves more disorder than a real glass has, and the composition may really crystallise or unmix.", "cell": "Number 2 of 6. One cell's values scatter about the glass's.", "atoms_in_the_cell": {"Ni": 34, "Zr": 66}, "structure": {"method": "A learned potential's quench, relaxed in r²SCAN by VASP.", "cubic_cell_side_angstrom": 12.303, "positions_angstrom": {"Ni": [[7.01, 2.91, 0.31], [5.64, 10.57, 11.55], [11.85, 3.08, 11.32], [5.67, 5.66, 4.62], [5.08, 5.14, 8.79], [3.92, 7.49, 8.48], [11.43, 12.3, 1.57], [9.62, 11.35, 5.25], [3.62, 11.6, 7.64], [7.33, 5.78, 10.31], [8.38, 8.18, 8.85], [4.1, 12.13, 3.24], [2.66, 9.21, 6.95], [1.36, 5.32, 5.64], [7.78, 5.32, 0.62], [10.83, 7.53, 1.72], [10.32, 7.05, 7.07], [1.43, 3.63, 1.56], [10.03, 3.14, 4.22], [3.34, 1.81, 11.19], [8.19, 10.23, 3.11], [0.98, 2.92, 8.87], [4.13, 12.17, 10.14], [3.15, 9.83, 2.24], [11.72, 8.24, 11.64], [0.35, 3.39, 4.16], [6.67, 1.74, 6.87], [8.36, 3.71, 6.83], [4.74, 2.42, 3.69], [7.63, 11.53, 0.83], [8.57, 2.84, 2.01], [7.47, 9.13, 0.36], [8.78, 0.64, 9.38], [4.1, 6.49, 10.74]], "Zr": [[9.3, 4.0, 11.48], [3.61, 11.91, 0.5], [4.41, 0.96, 5.79], [0.98, 8.22, 1.46], [6.24, 8.26, 4.62], [0.93, 1.15, 0.1], [6.98, 11.49, 5.09], [9.13, 7.29, 11.67], [6.24, 0.98, 2.12], [2.08, 1.55, 3.35], [10.84, 8.58, 9.25], [11.02, 6.96, 4.6], [6.09, 1.03, 11.32], [1.48, 8.39, 4.43], [7.44, 2.57, 4.39], [4.0, 7.3, 2.95], [1.67, 7.36, 10.32], [1.68, 11.78, 5.82], [4.22, 2.26, 8.81], [5.83, 9.46, 7.3], [9.26, 5.39, 8.62], [3.87, 2.69, 1.1], [5.79, 10.12, 2.11], [10.18, 10.18, 0.68], [3.85, 6.98, 6.07], [6.19, 8.07, 10.15], [10.64, 2.54, 9.11], [9.17, 1.37, 6.47], [3.96, 10.16, 4.81], [11.97, 5.59, 0.12], [10.82, 9.78, 3.35], [5.41, 4.32, 11.25], [11.33, 2.67, 1.8], [3.24, 4.36, 4.09], [1.19, 11.13, 2.69], [3.8, 8.68, 0.0], [11.23, 4.15, 6.33], [8.4, 7.71, 2.56], [1.64, 2.46, 6.42], [9.16, 1.06, 12.11], [3.73, 9.81, 9.53], [9.71, 5.05, 2.37], [11.64, 0.27, 7.49], [8.93, 10.73, 7.86], [11.99, 5.4, 9.33], [5.48, 3.98, 6.46], [0.92, 10.19, 8.57], [8.13, 10.56, 10.67], [1.16, 10.38, 11.67], [6.17, 12.12, 8.47], [2.07, 4.03, 10.92], [0.73, 5.61, 3.01], [11.65, 0.84, 4.5], [6.75, 6.62, 7.48], [1.71, 0.52, 9.37], [0.73, 7.29, 7.21], [2.93, 5.76, 0.78], [8.73, 8.71, 5.75], [9.19, 0.36, 2.88], [11.58, 9.72, 6.14], [6.12, 4.47, 2.41], [8.28, 5.54, 5.11], [2.61, 4.96, 8.04], [11.12, 11.76, 10.45], [6.02, 6.99, 0.66], [7.32, 3.0, 9.12]]}}, "density": {"method": "The volume that VASP's r²SCAN gave after the learned potential's quench.", "known_error": "Against 31 measured amorphous metals it was 3% high on average, and its root-mean-square error in a change was 9%.", "g_per_cm3": 7.15}, "resistivity": {"method": "Calculated by the Kubo–Greenwood formula, in r²SCAN without spin, by our plane-wave PAW DFT code, at 500 eV on a shifted 3×3×3 mesh. The formula's delta function is broadened to a half-width of 0.1 eV at 1/e of its height. The conductivity is averaged over the axes. The structure is VASP's relaxed one, with no thermal motion, so the temperature enters only by the Fermi function. Spin–orbit coupling, localisation beyond the cell, and a real sample's impurities, voids and surfaces are left out.", "known_error": "It narrowly missed our bar on 93 measured amorphous metals with under 40% of Mn, Fe and Co. It was about 10% low on average, and the root-mean-square error of the logarithm was 26% (32% among films), against 53% for one constant. By a split made afterwards, the 71 that are based on transition metals give 21% against 28%, with 83% of clearly different pairs in the right order, where our bar is 85%. All ten that measure over 300 µΩ cm came out at 0.4 to 0.7 of that. Only one of the 93 held nitrogen, and none was a boride or phosphide of an early transition metal.", "at_300_k_microohm_cm": 156.0, "at_other_broadenings_microohm_cm": {"0.05 eV": 164.0, "0.2 eV": 154.0, "0.4 eV": 150.0}, "notes_on_the_results": {"cautions": ["Among the checked alloys that were calculated at 100 to 200 µΩ cm, one constant did as well as this method (22%), so a small difference from another such alloy may not be real."]}}, "density_of_states": {"method": "Our sums over the same levels, in r²SCAN without spin, by our plane-wave PAW DFT code, each broadened by exp(−x²/s²) with s = 0.15 eV, and counting both spins.", "known_error": "It wasn't checked against measurements. A measured Sommerfeld coefficient is larger than the bare one, by the electrons' coupling to vibrations and spins.", "at_the_fermi_level_per_ev_and_atom": 0.96}, "run_times": ["r²SCAN ground state and Kubo–Greenwood sums in our DFT code (100 atoms): 383 s on 16 vCPUs (AMD EPYC)."]}